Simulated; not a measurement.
{"material": "amorphous Ta₄₉Ti₃₄B₁₇", "nominal_atomic_percent": {"B": 17.0, "Ta": 49.0, "Ti": 34.0}, "how_its_cells_were_made": "The learned potential PET-MAD-S 1.6 cooled 6 melts of about 100 atoms (starting temperature 4500 K) at 120 K/ps, with its pressure corrected to DFT's, to 45% of their starting temperature, and then to 300 K in a few ps. VASP, in r²SCAN at one k-point, without spin, then relaxed each glass's atoms and volume at 0 K. So fast a quench leaves more disorder than a real glass has, and the composition may really crystallise or unmix.", "cell": "Number 5 of 6. One cell's values scatter about the glass's.", "atoms_in_the_cell": {"B": 17, "Ta": 49, "Ti": 34}, "structure": {"method": "A learned potential's quench, relaxed in r²SCAN by VASP.", "cubic_cell_side_angstrom": 11.656, "positions_angstrom": {"B": [[10.26, 7.47, 9.46], [6.33, 0.58, 3.48], [2.43, 5.54, 7.38], [5.6, 4.32, 4.85], [11.6, 1.71, 11.17], [6.83, 5.25, 3.89], [8.61, 4.76, 10.29], [9.25, 10.94, 8.17], [8.42, 0.24, 9.38], [2.59, 9.31, 4.59], [2.27, 8.15, 1.52], [2.52, 10.12, 9.17], [2.3, 1.0, 3.3], [10.39, 7.63, 11.31], [7.58, 4.47, 2.33], [11.47, 3.14, 10.21], [4.65, 4.93, 10.58]], "Ta": [[9.46, 5.43, 0.99], [7.47, 7.45, 5.07], [11.57, 5.37, 3.09], [3.1, 8.76, 11.1], [7.08, 6.87, 2.13], [5.91, 8.75, 0.13], [0.56, 1.56, 6.93], [9.72, 3.15, 5.56], [4.61, 2.21, 3.76], [5.93, 0.63, 8.62], [9.61, 2.9, 11.56], [0.7, 6.67, 0.67], [2.32, 10.54, 1.93], [1.16, 11.33, 10.78], [4.33, 6.59, 0.74], [8.19, 7.1, 10.42], [3.86, 4.0, 8.62], [10.3, 11.43, 6.14], [9.79, 3.53, 8.47], [11.64, 1.64, 4.27], [4.87, 8.8, 5.66], [0.52, 3.8, 0.78], [0.66, 8.31, 9.9], [7.6, 2.45, 9.89], [4.08, 11.36, 10.74], [5.29, 11.18, 1.61], [2.05, 2.37, 10.48], [0.6, 4.4, 5.65], [2.39, 7.0, 5.38], [0.47, 0.96, 1.63], [7.06, 11.62, 11.25], [10.66, 1.11, 9.13], [9.65, 8.63, 7.54], [0.4, 10.49, 8.11], [9.91, 7.68, 2.42], [2.92, 10.48, 6.66], [1.02, 3.85, 8.32], [0.86, 8.29, 3.29], [10.69, 6.83, 5.4], [2.94, 0.89, 8.47], [10.5, 10.72, 2.88], [6.83, 7.61, 7.8], [8.28, 0.51, 2.08], [0.02, 9.41, 0.73], [7.44, 10.15, 6.51], [2.03, 3.31, 3.23], [10.94, 5.43, 10.24], [5.64, 2.89, 6.72], [9.76, 2.97, 2.69]], "Ti": [[8.19, 1.36, 7.25], [5.23, 4.46, 2.46], [1.18, 11.13, 4.65], [2.35, 5.86, 10.04], [2.86, 7.92, 8.07], [4.93, 6.46, 4.19], [0.34, 6.62, 7.75], [9.01, 5.36, 3.9], [4.98, 2.41, 10.78], [9.51, 9.25, 4.71], [8.48, 9.4, 0.87], [6.68, 4.85, 0.02], [8.39, 0.49, 4.64], [9.97, 9.77, 10.11], [9.89, 0.15, 11.65], [7.48, 4.89, 6.15], [7.29, 2.92, 4.15], [3.29, 1.48, 1.22], [4.04, 11.08, 3.98], [3.38, 4.3, 5.53], [0.49, 8.94, 5.98], [4.86, 9.69, 8.46], [6.81, 9.82, 3.53], [4.85, 5.96, 6.91], [7.38, 9.77, 9.34], [9.25, 5.97, 7.92], [2.56, 5.98, 2.7], [5.57, 0.3, 5.82], [2.91, 1.64, 5.67], [6.68, 2.36, 1.44], [6.67, 4.88, 8.88], [3.31, 4.12, 0.58], [4.09, 8.6, 2.8], [5.11, 6.95, 9.77]]}}, "density": {"method": "The volume that VASP's r²SCAN gave after the learned potential's quench.", "known_error": "Against 31 measured amorphous metals it was 3% high on average, and its root-mean-square error in a change was 9%.", "g_per_cm3": 11.2}, "resistivity": {"method": "Calculated by the Kubo–Greenwood formula, in r²SCAN without spin, by our plane-wave PAW DFT code, at 500 eV on a shifted 3×3×3 mesh. The formula's delta function is broadened to a half-width of 0.1 eV at 1/e of its height. The conductivity is averaged over the axes. The structure is VASP's relaxed one, with no thermal motion, so the temperature enters only by the Fermi function. Spin–orbit coupling, localisation beyond the cell, and a real sample's impurities, voids and surfaces are left out.", "known_error": "It narrowly missed our bar on 93 measured amorphous metals with under 40% of Mn, Fe and Co. It was about 10% low on average, and the root-mean-square error of the logarithm was 26% (32% among films), against 53% for one constant. By a split made afterwards, the 71 that are based on transition metals give 21% against 28%, with 83% of clearly different pairs in the right order, where our bar is 85%. All ten that measure over 300 µΩ cm came out at 0.4 to 0.7 of that. Only one of the 93 held nitrogen, and none was a boride or phosphide of an early transition metal.", "cautions": ["Some of these results are doubtful; see the notes after them."], "at_300_k_microohm_cm": 174.0, "at_other_broadenings_microohm_cm": {"0.05 eV": 183.0, "0.2 eV": 168.0, "0.4 eV": 159.0}, "notes_on_the_results": {"cautions": ["In this cell, the program found no broadening at which the conductivity is level at 300 K.", "Among the checked alloys that were calculated at 100 to 200 µΩ cm, one constant did as well as this method (22%), so a small difference from another such alloy may not be real."]}}, "density_of_states": {"method": "Our sums over the same levels, in r²SCAN without spin, by our plane-wave PAW DFT code, each broadened by exp(−x²/s²) with s = 0.15 eV, and counting both spins.", "known_error": "It wasn't checked against measurements. A measured Sommerfeld coefficient is larger than the bare one, by the electrons' coupling to vibrations and spins.", "at_the_fermi_level_per_ev_and_atom": 0.84}, "run_times": ["r²SCAN ground state and Kubo–Greenwood sums in our DFT code (100 atoms): 229 s on 16 vCPUs (AMD EPYC)."]}